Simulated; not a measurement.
{"formula": "Y6P3SeS2", "space_group": "C2/m", "property": "optical response and colour of a metal", "method": {"name": "r²SCAN", "program": "dft", "known_error": "In our tests on 21 metals, its reflectance near 633 nm missed the measured one by 4 percentage points in the median, but by 19 to 28 in copper, TiN and AuAl₂, and in an earlier test by 38 in VN."}, "notes": ["The spectrum is that of independent particles, without local fields or spin–orbit coupling. The free electrons' damping isn't calculated, but taken as 0.1 eV. The transitions between bands are smeared by 0.1 eV, and their lifetimes, which would smooth peaks and dips, are left out.", "A reflectance is a flat surface's at normal incidence, and the colour is that of its mirror reflection in daylight. They and ε are means over polarisations. The film is free-standing and has that mean ε, and the sunlight is AM1.5G. The sphere is far smaller than the wavelength, and a value for a range is a mean over photon energy. The dip is the lowest clear local minimum from 390 to 750 nm, and its place is only rough.", "The lowest plasmon is taken as the first energy at which ε₁ rises through zero with an ε₂ under 2, or under 5 if that zero is sharp. The strongest peak of energy loss can lie far higher."], "values": {"unscreened_plasma_energy_of_free_electrons_eV": 4.66, "least_unscreened_plasma_energy_over_polarisations_eV": 4.2, "polarisation_of_plasmon_and_onset": "in the direction in which the crystal conducts best", "lowest_plasmon_eV": 1.84, "interband_onset_eV": null, "width_of_clear_window_above_plasmon_eV": 0.43, "reflectance_percent": {"450 nm": 23, "550 nm": 14, "633 nm": 4, "650 nm": 6}, "permittivity_at_633_nm": {"ε1": 1.3, "ε2": 0.99}, "dip_in_reflectance": {"wavelength_nm": 630, "reflectance_percent": 4}, "interband_ε2": {"0.5 eV": 2.9, "0.75 eV": 4.3, "1 eV": 4.6, "1.25 eV": 2.1, "1.5 eV": 1.2, "2 eV": 0.7, "3 eV": 4.9, "5 eV": 7.3}, "colour_CIELAB": {"L*": 42, "a*": -10, "b*": -21, "C*": 24}, "sunlight_absorbed_by_an_opaque_piece_percent": 50, "daylight_through_a_10_nm_film_percent": 83, "width_of_hyperbolic_range_eV": 0.0, "absorption_of_a_small_sphere_in_water_um2_per_um3": {"400 to 700 nm": 8.6, "700 to 1350 nm": 31}, "mean_interband_ε2_from_800_to_2500_nm": 3.1}, "structure": {"cell": {"a": 17.441, "b": 3.985, "c": 8.006, "beta": 103.58}, "sites": [["Y", "4i", 0.1648, 0, 0.0884], ["Y", "4i", 0.1716, 0, 0.5791], ["Y", "4i", 0.4983, 0, 0.763], ["P", "2a", 0, 0, 0], ["P", "4i", 0.3341, 0, 0.6675], ["Se", "2c", 0, 0, 0.5], ["S", "4i", 0.3328, 0, 0.1664]], "relaxed_in": "r²SCAN", "starting_structure": "a calculated one from the Alexandria database"}, "ground_state": {"method": "r²SCAN", "program": "dft", "energy_above_hull_meV_per_atom": 4, "magnetic_order": "none"}, "notes_on_the_results": {"notes": ["The free electrons' plasma energy is 4.66 eV (4.9 at 34° from a, 4.8 along b and 4.2 at 20° from c). The plasmon is given for light polarised in the direction in which the crystal conducts best. With the transitions between bands, the lowest plasmon lies at 1.84 eV, where that polarisation's ε₁ rises through zero and ε₂, with the free electrons' part, is 0.81.", "Up to 8 eV, the mean ε₂ of the transitions between bands has local peaks of 6.7 at 0.9 eV and 8.0 at 6.6 eV. For light polarised in the direction in which the crystal conducts best, the ε₂ of the transitions between bands is already over 1 at 0.3 eV, the lowest energy that is looked at, so no onset is given. But it falls under 1 higher up. Counting only energies below 5 eV, it stays there longest from 1.25 eV, and that stretch ends at 2.26 eV. It stays under 1 from the plasmon up to 2.26 eV, which is a clear window of 0.43 eV.", "At 633 nm, depending on the polarisation, the reflectance runs from 2 to 8%, a contrast of 6 points.", "Between 0.5 and 5 eV, a small sphere of it in water absorbs with its most prominent peak at 1.58 eV, where its cross-section for each volume is 132 μm² per μm³ and ε is −3.5 + 0.98i for the polarisation that absorbs most. The sphere's plasmon needs ε₁ near −3.5 and a small ε₂.", "From 6.75 eV to 7.59 eV, ε₁ is negative for one polarisation and positive for another. But to count as hyperbolic it has to be larger in size than ε₂ in both, and no such range is 0.05 eV wide. Within that stretch it comes nearest at 7.29 eV, where ε is −0.97 + 6.9i along b and 0.97 + 7.1i at 34° from c."]}, "run_times": {"this_property": ["r²SCAN single point with independent-particle optics (12 atoms, 240 k-points, 120-point k-mesh for the optics, 163 bands, k·p interpolation between the k-points): 50 s on 16 vCPUs (AMD EPYC)."]}}